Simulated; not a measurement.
{"film": "porous organosilicate glass (SiCOH) with two methyl groups to three Si", "guest": "W", "method": "Plane-wave PAW DFT in our DFT code, at Γ, in fixed periodic cells with one added atom of the guest. Many starts were proposed by a learned potential, and r²SCAN found every structure here, with a cutoff of 330 eV, coarse grids and a held total spin. Energies are single points at those structures, with a free spin and the program's search for lower electronic states, in r²SCAN, r²SCAN+rVV10 and PBEsol at 570 eV, and in HSE06 and DD-PBE0 at 510 eV. (The cutoffs are smooth, and the program's warnings quote their upper ends, 10% higher.) Another method may prefer another site, spin or path than r²SCAN's. DD-PBE0 is PBE0 with 1/ε∞ of exact exchange, here 0.54. A full shell with a wide gap was tested for a magnetic state only in r²SCAN. There is no spin–orbit coupling, and no thermal or zero-point term. A cell's highest filled and lowest empty Kohn–Sham levels are given where they lie at the guest, shifted for its images, which can put them outside the gap.", "cells": "The film is modelled by 5 periodic cells, with no surface, which were chosen from 12 for a low energy and a wide gap. Each was built from chosen groups, with no dangling bond, by Wooten, Winer and Weaire's bond switching on our own rough springs, at a chosen 1.12 g/cm³ and around a pore about 1 nm wide, so its chemistry is assumed, and a deposited film has more defects. The learned potential PET-MAD-S 1.6 then relaxed each, with or without a brief anneal, and kept whichever of 50 or more local disturbances lowered it, and r²SCAN+rVV10 relaxed it to zero stress. This record uses 3 of them.", "check_against_measurements": "We found no measured energy of solution or charge level to check these against. Ten ions' bonds in silica, two silicate glasses and As₂Se₃ were a mean of 3.7% from those in X-ray absorption, and mostly too long, which missed our mark of 3%. The measured ions have compensating charges nearby, which these lack, and six are in a glass of another composition.", "known_errors": "Cells scatter by a median 0.14 eV, and in 10 trials another seed's first search moved the stablest energy by a mean of 0.15 eV (each about 6% of a typical one), and at worst by 0.65 eV. In cells four times as large, 9 energies at charge +1 moved by a mean of 0.02 eV (about 1%), 16 at +2 by 0.10 eV (2%), and 10 at higher charges by 0.25 eV (5%), and at worst by 0.53 eV. About a tenth of charged sites have a potential that is centred away from the guest, and can be further off. VASP's r²SCAN, at the same structures, differed from 21 energies of solution by a mean of 0.04 eV (1.5%). A search twice as hard found a site over 0.1 eV lower for 16 of 81 charges, and ended that much higher for 3. Real films have rarer and deeper sites, and other defects, than a few small cells do, and their density may differ.", "film_alone": {"atoms_in_a_cell": {"Si": 27, "C": 18, "O": 45, "H": 54}, "density_g_per_cm3": 1.29, "r²SCAN_permittivity_at_Γ_as_a_median_of_three_cells": {"static": 2.59, "optical": 1.85}, "gap_at_Γ_eV": {"r²SCAN": 6.39, "r²SCAN+rVV10": 6.26, "PBEsol": 5.65, "HSE06": 7.02, "DD-PBE0": 10.24}}, "definitions": "An energy of solution is that of moving one atom from its own crystal (bcc W, relaxed in each semilocal method on a dense mesh), or from the vacuum, to the lowest site found in a cell. Any electrons go to or from the middle of that method's gap. A real contact sets another Fermi level, and each eV higher adds the charge × 1 eV, so a negative energy needn't mean that the metal dissolves. A charge is the whole cell's, and needn't be the guest's oxidation state. Its images are corrected by Kumagai and Oba's scheme. Charges from 0 to +2 were tried. A learned potential relaxed over 100 starts in a cell, in its voids and its bonds, and at each charge r²SCAN relaxed the lowest few and some others. The guest replaces no atom, so a slow reaction with the film could end lower. A charge has values only if r²SCAN leaves no loose electron, hole or spin in the film in at least half of the cells, though the film's own bonds may take up or give a pair of electrons. A level under 0 or over the gap lies in a band. Two of the film's atoms count as bonded up to 0.33 Å over their covalent radii's sum, unless both are Si, Ge, B or P and they share two or more N, O or C neighbours. A bond is listed as broken or made only if their distance also changes by over 0.5 Å, and a metal's contacts with metals, Si or Ge aren't listed.", "stablest_charge_at_mid-gap": {"r²SCAN": "0", "r²SCAN+rVV10": "0", "PBEsol": "0", "HSE06": "0", "DD-PBE0": "+1"}, "its_mean_energy_of_solution_eV": {"from_its_crystal": {"r²SCAN": 5.13, "r²SCAN+rVV10": 5.26, "PBEsol": 5.42}, "from_the_free_atom": {"r²SCAN": -2.8, "r²SCAN+rVV10": -3.09, "PBEsol": -3.72, "HSE06": -2.31, "DD-PBE0": -2.13}}, "references'_moments_μB": {"the_free_atom": 6.0}, "mean_charge_levels_over_the_valence_edge_eV": {"r²SCAN": {"+2/+1": 1.29, "+1/0": 2.59}, "r²SCAN+rVV10": {"+2/+1": 1.35, "+1/0": 2.63}, "PBEsol": {"+2/+1": 1.17, "+1/0": 2.22}, "HSE06": {"+2/+1": 1.96, "+1/0": 3.37}, "DD-PBE0": {"+2/+1": 3.99, "+1/0": 5.71}}, "methods_agree_on": {"the_stablest_charge": false, "the_sign_from_its_crystal": true, "the_sign_from_the_free_atom": true}, "by_charge": {"0": {"mean_from_its_crystal_eV": {"r²SCAN": 5.13, "r²SCAN+rVV10": 5.26, "PBEsol": 5.42}, "mean_from_the_free_atom_eV": {"r²SCAN": -2.8, "r²SCAN+rVV10": -3.09, "PBEsol": -3.72, "HSE06": -2.31, "DD-PBE0": -1.55}, "r²SCAN_lowest_sites": {"cell 1": {"from_its_crystal_eV": 5.41, "film's_bonds_changed": {"broken": {"C–H": 2}}, "neighbours_Å": "H 1.69, H 1.69, C 2.09, C 2.10", "guest's_Bader_charge_e": 1.6, "cell's_moment_μB": 2.0, "guest's_Hirshfeld_moment_μB": 1.76, "highest_filled_level": {"over_the_film's_valence_edge_eV": 2.68, "share_on_the_guest": 0.61}, "lowest_empty_level": {"over_the_film's_valence_edge_eV": 4.91, "share_on_the_guest": 0.58}, "atoms_within_3.6_Å_of_the_guest_xyz": "H 0.74 0.69 1.36; H 1.22 -0.01 -1.17; C -1.33 1.44 -0.73; C -0.36 -1.99 0.54; H -0.65 2.28 -0.50; H 0.62 -2.12 1.05; H -1.43 1.39 -1.82; H -1.12 -2.07 1.33; H -1.37 -0.34 3.08; Si -2.99 1.74 0.00; Si -0.53 -3.38 -0.67"}, "cell 2": {"from_its_crystal_eV": 5.12, "film's_bonds_changed": {"broken": {"C–H": 3}}, "neighbours_Å": "H 1.69, H 1.69, H 1.70, C 1.85, C 2.19, O 2.25", "guest's_Bader_charge_e": 1.84, "cell's_moment_μB": 0, "highest_filled_level": {"over_the_film's_valence_edge_eV": 1.47, "share_on_the_guest": 0.18}, "lowest_empty_level": {"over_the_film's_valence_edge_eV": 4.86, "share_on_the_guest": 0.45}, "atoms_within_3.6_Å_of_the_guest_xyz": "H 0.77 0.80 -1.27; H -0.79 1.23 -0.84; H 1.69 0.01 0.09; C -0.58 -1.50 -0.91; C -1.36 0.85 1.49; O 0.39 -0.99 1.99; H -1.62 -1.64 -1.22; H -2.38 0.56 1.23; H -1.34 1.94 1.55; Si -0.68 -0.07 2.90; Si 0.45 -3.02 -0.78; Si 1.59 -2.16 1.96; O 1.23 -3.07 0.67; H -2.79 1.44 -1.26"}, "cell 3": {"from_its_crystal_eV": 4.84, "film's_bonds_changed": {"broken": {"C–H": 6}, "made": {"C–H": 3}}, "neighbours_Å": "H 1.68, H 1.69, H 1.70, C 1.85, C 2.17, O 2.35", "guest's_Bader_charge_e": 1.84, "cell's_moment_μB": 0, "highest_filled_level": {"over_the_film's_valence_edge_eV": 1.34, "share_on_the_guest": 0.22}, "lowest_empty_level": {"over_the_film's_valence_edge_eV": 5.21, "share_on_the_guest": 0.47}, "atoms_within_3.6_Å_of_the_guest_xyz": "H -0.90 1.03 0.97; H -0.22 1.61 -0.47; H -0.43 -0.63 1.51; C -1.20 -0.74 -1.19; C 2.04 0.48 -0.55; H -2.04 -0.57 -0.47; O 1.34 -1.94 0.06; H 2.50 0.92 0.34; H 2.13 1.20 -1.37; Si 2.54 -1.22 -0.87; H 0.68 0.88 3.15; Si -1.43 -1.68 -2.74; H -0.04 1.75 -3.07"}}}, "+1": {"mean_from_its_crystal_eV": {"r²SCAN": 5.73, "r²SCAN+rVV10": 5.77, "PBEsol": 6.03}, "mean_from_the_free_atom_eV": {"r²SCAN": -2.2, "r²SCAN+rVV10": -2.59, "PBEsol": -3.12, "HSE06": -2.17, "DD-PBE0": -2.13}, "r²SCAN_lowest_sites": {"cell 1": {"from_its_crystal_eV": 5.59, "charge_correction_in_that_eV": 0.53, "film's_bonds_changed": {"broken": {"C–H": 2}}, "neighbours_Å": "H 1.69, H 1.69, C 1.82, H 1.93, O 2.14, O 2.25", "guest's_Bader_charge_e": 1.79, "cell's_moment_μB": 1.0, "guest's_Hirshfeld_moment_μB": 0.95, "highest_filled_level": {"over_the_film's_valence_edge_eV": 0.73, "share_on_the_guest": 0.65}, "lowest_empty_level": {"over_the_film's_valence_edge_eV": 3.12, "share_on_the_guest": 0.6}, "atoms_within_3.6_Å_of_the_guest_xyz": "H -0.96 1.37 -0.23; H 1.13 1.05 0.70; C 0.93 -0.07 -1.57; H 0.16 0.77 -1.77; O -0.01 -1.13 1.82; O -1.90 -1.15 0.34; Si -1.59 -1.75 1.87; H -0.86 2.19 2.17; Si 1.41 -1.37 2.76; O 2.50 -1.73 1.61"}, "cell 2": {"from_its_crystal_eV": 5.81, "charge_correction_in_that_eV": 0.51, "film's_bonds_changed": {"broken": {"C–H": 2}}, "neighbours_Å": "H 1.67, H 1.67, C 1.82, H 1.96, O 2.17, O 2.40, O 2.83", "guest's_Bader_charge_e": 1.76, "cell's_moment_μB": 1.0, "guest's_Hirshfeld_moment_μB": 0.91, "highest_filled_level": {"over_the_film's_valence_edge_eV": 1.15, "share_on_the_guest": 0.62}, "lowest_empty_level": {"over_the_film's_valence_edge_eV": 3.4, "share_on_the_guest": 0.58}, "atoms_within_3.6_Å_of_the_guest_xyz": "H 1.36 0.55 0.81; H -0.56 0.85 1.33; C 0.19 -1.66 0.72; H -0.66 -1.24 1.38; O 1.07 0.92 -1.65; O -2.23 0.32 -0.83; O -0.72 -0.53 -2.69; Si 0.62 0.28 -3.17; Si -2.31 -0.19 -2.42; Si 2.43 1.94 -1.32"}, "cell 3": {"from_its_crystal_eV": 5.79, "charge_correction_in_that_eV": 0.51, "film's_bonds_changed": {"broken": {"C–H": 1}}, "neighbours_Å": "H 1.69, C 2.14, O 2.18, O 2.19, O 2.37, O 2.54", "guest's_Bader_charge_e": 1.56, "cell's_moment_μB": 3.0, "guest's_Hirshfeld_moment_μB": 2.47, "highest_filled_level": {"over_the_film's_valence_edge_eV": 1.57, "share_on_the_guest": 0.68}, "lowest_empty_level": {"over_the_film's_valence_edge_eV": 4.07, "share_on_the_guest": 0.59}, "atoms_within_3.6_Å_of_the_guest_xyz": "H -0.73 -0.09 -1.52; C -0.04 2.14 0.03; O -1.51 -0.53 1.49; O 1.90 0.61 -0.90; O 0.38 -2.32 -0.30; O 0.84 -0.30 2.38; H -0.95 2.58 -0.38; H 0.16 2.58 1.01; Si 1.37 2.23 -1.12; Si -0.51 -1.16 2.67; Si 3.13 -0.44 -0.54; O 3.09 -0.69 1.07; Si 1.39 -2.63 -1.62; Si -3.08 0.13 1.53; O -0.25 -2.70 2.25; Si -0.19 -3.43 0.80; H 0.58 -1.07 -3.32; O 2.76 -1.81 -1.31; O -3.55 0.14 -0.01; Si 2.51 -0.39 2.55"}}}, "+2": {"mean_from_its_crystal_eV": {"r²SCAN": 7.63, "r²SCAN+rVV10": 7.55, "PBEsol": 7.68}, "mean_from_the_free_atom_eV": {"r²SCAN": -0.3, "r²SCAN+rVV10": -0.81, "PBEsol": -1.47, "HSE06": -0.62, "DD-PBE0": -1.0}, "r²SCAN_lowest_sites": {"cell 1": {"from_its_crystal_eV": 7.33, "charge_correction_in_that_eV": 2.03, "film's_bonds_changed": {"broken": {"C–H": 1}}, "neighbours_Å": "H 1.67, O 2.10, C 2.14, O 2.17, O 2.20, O 2.34, O 2.48", "guest's_Bader_charge_e": 1.99, "cell's_moment_μB": 2.0, "guest's_Hirshfeld_moment_μB": 1.64, "highest_filled_level": {"over_the_film's_valence_edge_eV": -0.61, "share_on_the_guest": 0.64}, "lowest_empty_level": {"over_the_film's_valence_edge_eV": 1.36, "share_on_the_guest": 0.63}, "atoms_within_3.6_Å_of_the_guest_xyz": "H -0.22 1.43 0.84; O -0.63 1.03 -1.72; C -2.13 0.06 0.18; O 1.72 0.08 1.33; O -0.01 -2.00 0.92; O 2.09 -0.32 -1.02; O 0.19 -1.90 -1.58; H -2.59 -0.91 -0.03; H -2.51 0.45 1.12; Si -2.29 1.27 -1.20; Si 1.52 -1.23 -2.29; Si 3.04 -0.33 0.35; Si 0.03 -3.07 -0.41; Si 0.23 1.27 -3.17; Si 1.72 -0.01 3.02; O 1.00 -0.15 -3.37; Si -0.09 -2.43 2.58"}, "cell 2": {"from_its_crystal_eV": 7.66, "charge_correction_in_that_eV": 2.06, "film's_bonds_changed": {"broken": {"C–H": 2}}, "neighbours_Å": "H 1.67, H 1.67, C 1.82, O 2.08, O 2.10, O 2.25", "guest's_Bader_charge_e": 2.03, "cell's_moment_μB": 0, "lowest_empty_level": {"over_the_film's_valence_edge_eV": 1.29, "share_on_the_guest": 0.53}, "atoms_within_3.6_Å_of_the_guest_xyz": "H -0.54 0.83 1.34; H 0.99 0.81 1.08; C 0.29 -1.58 0.86; H -0.78 -1.45 1.22; O 1.40 0.84 -1.30; O -2.05 0.26 -0.39; O -0.50 -0.41 -2.16; Si 0.89 0.26 -2.84; Si -2.17 -0.16 -2.05; Si 2.69 2.00 -0.98; Si -3.32 1.10 0.50"}, "cell 3": {"from_its_crystal_eV": 7.9, "charge_correction_in_that_eV": 2.01, "film's_bonds_changed": {"broken": {"C–H": 1}}, "neighbours_Å": "H 1.68, O 2.02, C 2.04, O 2.06, O 2.41", "guest's_Bader_charge_e": 1.94, "cell's_moment_μB": 2.0, "guest's_Hirshfeld_moment_μB": 1.7, "highest_filled_level": {"over_the_film's_valence_edge_eV": -1.24, "share_on_the_guest": 0.64}, "lowest_empty_level": {"over_the_film's_valence_edge_eV": 0.93, "share_on_the_guest": 0.6}, "atoms_within_3.6_Å_of_the_guest_xyz": "H -0.03 -0.14 -1.67; O -1.97 0.17 0.41; C 0.80 1.87 0.12; O 1.24 -1.64 0.13; O -0.47 0.17 2.36; H 0.15 2.51 -0.48; H 0.83 2.22 1.17; Si -2.06 0.56 2.11; O -0.93 -2.78 0.81; Si 0.59 -2.75 1.30; Si 2.52 2.07 -0.64; Si -3.29 -0.54 -0.51; O 3.36 0.79 -0.09; Si 2.50 -2.16 -1.04; O 0.72 -2.11 2.76; Si 0.48 -0.65 3.45; H 2.39 -0.30 -2.66; H -0.90 1.97 -2.87"}}}}, "doubts": ["The cells are too small for a higher charge, which may be stabler.", "Some of these results are doubtful; see the notes after them."], "notes_on_the_results": {"doubts": ["No lower charge than the stablest was tried.", "At charge 0, the cells' sites rank quite differently in PBEsol and DD-PBE0 than in r²SCAN, so the mean there is probably too high, and its levels unsure.", "At charge +1, the cells' sites rank quite differently in DD-PBE0 than in r²SCAN, so the mean there is probably too high, and its levels unsure.", "At charge +2, the cells' sites rank quite differently in DD-PBE0 than in r²SCAN, so the mean there is probably too high, and its levels unsure."]}, "run_times": ["the guest's starting places, by geometry alone, 3 runs: 17 to 20 s each on 4 vCPUs (AMD EPYC, AMD EPYC 9755).", "relaxations with a learned potential, and not DFT, 18 runs (145 atoms): 8 to 39 s each on one shared H100.", "relaxations at each charge, in r²SCAN at the searches' cutoff, in our DFT code, 3 runs (145 atoms): 227 to 274 s each on one H100.", "single points in r²SCAN, then r²SCAN+rVV10, then PBEsol, with the search for lower states, in our DFT code, 12 runs (144 to 145 atoms): 53 to 405 s each on 8 vCPUs (AMD EPYC, AMD EPYC 9755).", "single points in HSE06, then DD-PBE0, with the search for lower states, in our DFT code, 3 runs (144 atoms): 16 to 21 s each on one H200.", "relaxations at each charge, in r²SCAN at the searches' cutoff, in our DFT code, 2 runs (145 atoms): 490 to 1,911 s each on 4 vCPUs (AMD EPYC 9755).", "single points in HSE06, then DD-PBE0, with the search for lower states, in our DFT code, 9 runs (145 atoms): 29 to 92 s each on one H100.", "relaxations of the film with the guest taken out, in r²SCAN at the searches' cutoff, in our DFT code, 3 runs (144 atoms): 676 to 888 s each on 4 vCPUs (AMD EPYC 9755).", "single points in r²SCAN, with the search for lower states, in our DFT code, 3 runs (144 atoms): 62 to 430 s each on 8 vCPUs (AMD EPYC 9755, Intel Xeon Platinum 8488C).", "the free atom in r²SCAN, in our DFT code (1 atoms): 44 s on 8 vCPUs (AMD EPYC).", "the free atom in r²SCAN+rVV10, in our DFT code (1 atoms): 45 s on 8 vCPUs (AMD EPYC).", "the free atom in PBEsol, in our DFT code (1 atoms): 18 s on 8 vCPUs (AMD EPYC).", "the free atom in HSE06, in our DFT code (1 atoms): 46 s on 8 vCPUs (AMD EPYC).", "the free atom in DD-PBE0, in our DFT code (1 atoms): 69 s on 8 vCPUs (AMD EPYC).", "the guest's own crystal, relaxed in r²SCAN, in our DFT code (1 atoms): 10 s on 8 vCPUs (AMD EPYC).", "the guest's own crystal, relaxed in r²SCAN+rVV10, in our DFT code (1 atoms): 9 s on 8 vCPUs (AMD EPYC).", "the guest's own crystal, relaxed in PBEsol, in our DFT code (1 atoms): 8 s on 8 vCPUs (AMD EPYC)."]}